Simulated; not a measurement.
{"formula": "CdGeP2", "space_group": "I-42d", "property": "relaxed structure and ground state", "method": {"name": "SCAN", "program": "VASP 6.6.1", "in_general": "The crystal is relaxed with density functional theory in VASP, a plane-wave PAW code, using SCAN, a meta-GGA functional, with spin. DFT starts from a learned potential's guess (PET-MAD or PET-OMat) where that lies near the starting structure, and from the starting structure too where the guess goes far. A few collinear magnetic orders are tried wherever a moment survives, and the relaxation keeps the starting symmetry unless such an order lowers it. All this is at 0 K, for perfectly ordered crystals, without zero-point energy, spin–orbit coupling, a Hubbard U or long-range dispersion forces. VASP gives the energies, forces and stresses, and our own optimiser moves the atoms and the cell, with the stress corrected for the finite cutoff."}, "values": {"volume_Å3_per_atom": 22.31, "density_g_per_cm3": 4.6, "formation_energy_eV_per_atom": -0.147, "band_gap_eV": 1.12, "least_direct_gap_eV": 1.12, "magnetic_order": "none"}, "structure": {"cell": {"a": 5.738, "c": 10.843}, "sites": [["Cd", "4a", 0, 0, 0], ["Ge", "4b", 0, 0, 0.5], ["P", "8d", 0.2816, 0.25, 0.125]], "relaxed_in": "SCAN", "starting_structure": "a measured one from the Crystallography Open Database", "before_relaxation": {"space_group": "I-42d", "cell": {"a": 5.738, "c": 10.765}, "sites": [["Cd", "4a", 0, 0, 0], ["Ge", "4b", 0, 0, 0.5], ["P", "8d", 0.2839, 0.25, 0.125]]}}, "measured": ["Measured at an unlisted temperature: a = 5.738 Å and c = 10.765 Å (Zeitschrift für Kristallographie 155, 319, 1981; COD 8103559). The relaxed volume is 0.7% larger. In the measured cell, the relaxed fractional coordinates put every atom within 0.02 Å of its measured place."], "notes_on_the_results": {"notes": ["Relaxed CdGeP₂: space group I-42d, 8 atoms in the primitive cell, 22.31 Å³ per atom, 4.60 g/cm³", "Neighbours: Cd has 4 P at 2.55 Å [CdP₄ tetrahedron, angles 106 to 116°]. Ge has 4 P at 2.34 Å [GeP₄ tetrahedron]. P has 2 Ge at 2.34 Å and 2 Cd at 2.55 Å. The shortest Cd–Cd distance is 3.95 Å, Cd–Ge 3.95 Å and Ge–Ge 3.95 Å.", "Formation energy: −0.147 eV per atom, from hcp Cd (space group P6_3/mmc), Ge (space group Fd-3m) and black P (space group Cmce; measured enthalpies start from red P or else from white P, which lies higher).", "Magnetism: no moments survive from a start with parallel spins.", "Band gap (SCAN): 1.12 eV, direct, at Γ."]}, "run_times": {"this_calculation": ["VASP, SCAN single point, 2 runs (8 atoms): 2.4 min (147 k-points) and 2.6 min (32 k-points, spin-polarised, light settings) on 4 vCPUs (Intel Xeon).", "The learned potential PET-OMat, finite-difference Hessian to precondition DFT's relaxation (8 atoms): 9 s on 4 vCPUs (AMD EPYC).", "VASP, SCAN relaxation (8 atoms, 32 k-points, 3 steps): 5.8 min on 16 vCPUs (AMD EPYC).", "VASP, SCAN single point with band energies (8 atoms, 75 k-points, bands at 41 k-points): 5.4 min on 16 vCPUs (AMD EPYC).", "Together these used 3.3 vCPU-hours."]}}